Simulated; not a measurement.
{"formula": "CuS", "space_group": "P6_3/mmc", "property": "relaxed structure and ground state", "method": {"name": "AM05", "program": "VASP 6.6.1", "in_general": "The crystal is relaxed with density functional theory in VASP, a plane-wave PAW code, using AM05, a GGA functional, with spin. DFT starts from a learned potential's guess (PET-MAD or PET-OMat) where that lies near the starting structure, and from the starting structure too where the guess goes far. A few collinear magnetic orders are tried wherever a moment survives, and the relaxation keeps the starting symmetry unless such an order lowers it. All this is at 0 K, for perfectly ordered crystals, without zero-point energy, spin–orbit coupling, a Hubbard U or long-range dispersion forces. VASP gives the energies, forces and stresses, and our own optimiser moves the atoms and the cell, with the stress corrected for the finite cutoff."}, "values": {"volume_Å3_per_atom": 16.43, "density_g_per_cm3": 4.83, "band_gap_eV": 0.0, "magnetic_order": "none"}, "structure": {"cell": {"a": 3.745, "c": 16.232}, "sites": [["Cu", "2c", "1/3", "2/3", 0.25], ["Cu", "4f", "1/3", "2/3", 0.6075], ["S", "2d", "1/3", "2/3", 0.75], ["S", "4e", 0, 0, 0.0646]], "relaxed_in": "AM05", "starting_structure": "a measured one from the Crystallography Open Database", "before_relaxation": {"space_group": "P6_3/mmc", "cell": {"a": 3.796, "c": 16.382}, "sites": [["Cu", "2c", "1/3", "2/3", 0.25], ["Cu", "4f", "1/3", "2/3", 0.6072], ["S", "2d", "1/3", "2/3", 0.75], ["S", "4e", 0, 0, 0.0637]]}}, "measured": ["Measured at an unlisted temperature: a = 3.796 Å and c = 16.382 Å (Ohmasa et al., Mineralogical Journal, 1977; COD 9009723). The relaxed volume is 3.6% smaller. In the measured cell, the relaxed fractional coordinates put every atom within 0.02 Å of its measured place."], "notes_on_the_results": {"notes": ["Relaxed CuS: space group P6_3/mmc, 12 atoms in the primitive cell, 16.43 Å³ per atom, 4.83 g/cm³", "Neighbours: Cu1 has 3 S at 2.16 Å [CuS₃ trigonal plane]. Cu2 has 4 S (3 at 2.27 and 1 at 2.31 Å) [CuS₄ tetrahedron]. S1 has 5 Cu (3 at 2.16 and 2 at 2.31 Å). S2 has 1 S at 2.10 Å and 3 Cu at 2.27 Å. The shortest Cu–Cu distance is 3.17 Å.", "Elemental S couldn't be calculated in AM05, so there is no formation energy.", "Magnetism: no moments. No lower state came from starting with parallel spins.", "Band gap (AM05): none, so it is a metal. Its electrons could fill whole bands, but these overlap the next by at least 1.74 eV. The density of states at the Fermi level, averaged over about 0.1 eV, is 0.28 per eV per atom."]}, "run_times": {"this_calculation": ["VASP, AM05 single point, 4 runs (12 atoms): from 26 s (162 k-points, light settings) to 57 s (363 k-points) on 16 vCPUs, summing to 3.1 min.", "The learned potential PET-OMat, finite-difference Hessian to precondition DFT's relaxation (12 atoms): 10 s on 4 vCPUs (Intel Xeon).", "VASP, AM05 relaxation (12 atoms, 128 k-points, 3 steps): 88 s on 16 vCPUs (AMD EPYC).", "VASP, AM05 single point with band energies (12 atoms, 363 k-points, bands at 78 k-points): 2.5 min on 16 vCPUs (AMD EPYC).", "Together these used 1.9 vCPU-hours."]}}